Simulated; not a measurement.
{"fragment": "Si", "formula": "Si", "covered_by": "O*, 9 in the cell, or 7.8 a nm²", "face": "NiSi(111)", "about": "Part of a network of reactions for the thermal atomic layer deposition of NiSi on itself. The slab was cut from the crystal at rev-vdW-DF2's lattice (a = 5.156, b = 3.364, c = 5.600 Å), and is 8.2 Å thick, with its lowest 57% of atoms held and Ni and Si outermost. In rev-vdW-DF2 it had the lowest surface energy, by only 1 to 3%, of 39 endings of 9 low-index faces that aren't polar, each in its smallest cell, at chemical potentials midway between those of the film's equilibria with its two neighbouring solids. In rev-vdW-DF2's tests of this slab with Cl, CO and an adatom, a finer k-mesh than the energies' moved an energy of adsorption by up to 0.01 eV (0.8%), a wider cell (where the site was the same) by 0.009 eV (0.7%), and more held layers by 0.03 eV (2.3%), where the percentages are of those energies' mean size.", "method": "Plane-wave PAW DFT in our DFT code. rev-vdW-DF2 made the structures and vibrations, from starts that learned potentials proposed, and r²SCAN+rVV10, optB88-vdW and RPBE are single points on those structures. optB88-vdW is close kin to rev-vdW-DF2, so their agreement shows little. RPBE has no dispersion, so it binds large fragments too weakly, to the slab and to each other. A star marks what is adsorbed. Energies are electronic, with no zero-point energy unless they say so. PET-MAD ran with D3 dispersion. The slab is Ni42Si48, with its lowest 51 atoms held, in a cell of 1.16 nm² by 22.5 Å, with a dipole correction. Its k-mesh is 2×2 shifted for structures and 3×3 shifted for energies, which are extrapolated from a Gaussian smearing of 0.2 eV. Each energy had a search for lower electronic states. rev-vdW-DF2's also tested for a magnet, and the other methods have spin only where it found one. In a bond or a structure the slab's atoms are marked (s) and the layer's (l), and z is from the slab's highest atom under the layer alone. Atoms count as bonded within 1.22 times the sum of their covalent radii plus 0.1 Å, and hollows of different stacking aren't told apart. Wavenumbers are with the slab held still, so by the reduced mass the stretch of a bond to one of its atoms is too low, by up to about half where that atom is much the lighter. The layer is held still too, so the stretch of a heavy atom's bond to one of its light atoms can be several times too low. The layer's copies are spectators, and whatever the equation names is added to them. Every structure has that same count, which stay whole on the slab but are arranged anew, and its energy is taken against the layer alone, as its own search arranged it, which needn't be the lowest way. What is added can squeeze the spectators into the rest of a small cell, which can cost more than on a wide face at this coverage. Only a metal atom that is added, bare or in a complex, may bond to spectators, and not if one of its ligands is their like. Any other bond to one counts as another species, and so as another step. Whether such a layer would form, or last at a process's temperature, isn't tested here.", "the_layer_alone_in_rev-vdW-DF2": {"copies_by_their_bonds": {"O to 2 Si": 6, "O to 1 Ni and 2 Si": 2, "O to 2 Ni and 1 Si": 1}, "it_rebuilds_the_face": "It moves atoms of the slab by up to about 1.1 Å."}, "known_errors": ["Against 9 binding energies of H, O and small molecules on Ru, Rh and Ir, derived from measurements, the mean absolute error was 0.33 eV (29% of the mean size) in rev-vdW-DF2, 0.49 (43%) in r²SCAN+rVV10, 0.33 (29%) in optB88-vdW and 0.29 (25%) in RPBE. In rev-vdW-DF2, all of them were too strong. RPBE's error is mostly that of NH₃ and two alkanes, which it binds too weakly or not at all. In rev-vdW-DF2, 7 differences between them of over 0.2 eV (0.61 on average) were 25% off, and 100% had the right sign. So rev-vdW-DF2 missed our pass mark (0.2 eV and 25%, with differences under 50% off and 85% right in sign). Trends between faces are barely tested. No measured case had a halogen, a precursor or a large ligand, or was on Mo or a compound.", "No measured case had B, Si, P, a bare cluster or a C–C scission, and the error in an energy of formation grows with each atom.", "That check is of clean faces. Among spectators only two values were checked, water's binding among O on Ru and CO's barrier to burning among O on Rh (with 0.44 of a layer, against the measured 0.5), and the mean absolute error was 0.18 eV (20% of the mean size) in rev-vdW-DF2, 0.33 (37%) in r²SCAN+rVV10, 0.18 (21%) in optB88-vdW and 0.27 (30%) in RPBE. These are too few for a pass.", "A lower arrangement may exist. A fragment that is no step's reactant has seldom had such a start.", "Of 161 random states and tops on covered faces, a search twice as long from another seed found one lower by over 0.1 eV for 29 (18%), by 1.12 eV at most, and only a higher one for 25. It found one for 1 of the 2 that had none.", "In 14 random cases with no spin in the narrower cells, VASP's r²SCAN+rVV10 gave the saddles' heights over their two ends within 0.008 eV of this program's on average (1.0% of their mean size), and 0.04 eV at worst."], "search": "The learned potential PET-MAD relaxed 62 starts, and then 32 changes to the lowest. Some were set aside, as it bonded to a spectator (10 starts); one of the slab's atoms left its site (3 starts). Another learned potential relaxed the lowest again. DFT relaxed 2 of the proposed structures.", "reaction": "SiH4(g) → Si* + 2 H2(g)", "its_energy_eV": {"covered": {"rev-vdW-DF2": -0.85, "r²SCAN+rVV10": -1.04, "optB88-vdW": -0.63, "RPBE": -0.66, "range": "0.41 eV, 52% of their mean size (0.41 eV without RPBE)", "signs": "agree"}, "clean": {"rev-vdW-DF2": -0.69, "r²SCAN+rVV10": -0.79, "optB88-vdW": -0.52, "RPBE": -0.48}}, "rise_from_the_clean_face_eV": {"rev-vdW-DF2": -0.15, "r²SCAN+rVV10": -0.25, "optB88-vdW": -0.11, "RPBE": -0.18, "range": "0.14 eV, 81% of their mean size (0.14 eV without RPBE)", "signs": "agree"}, "in_rev-vdW-DF2": {"bonded": "Si to 2 Ni and 3 Si", "bonded_on_the_clean_face": "Si to 2 Ni and 3 Si", "bonds_to_the_slab_Å": {"Si1–Si(s)": [2.34, 2.42, 2.46], "Si1–Ni(s)": [2.35, 2.57]}, "bader_charge_e": 0.19, "work_function_eV": {"the_layer_alone": 5.48, "with_it": 5.39}, "wavenumbers_cm-1": "189 242 356", "to_the_nearest_spectators_Å": ["Si1–O(l) 3.51", "Si1–O(l) 3.52", "Si1–O(l) 3.86"], "structure_Å": "Si1 0.00 0.00 0.43; Ni(s) 1.27 0.85 -1.64; Si(s) -0.71 1.91 -0.94; Si(s) -1.43 -1.60 -0.68; Ni(s) -2.28 0.42 0.06; Si(s) 2.15 -0.74 -0.09; O(l) 1.52 3.14 0.76; O(l) -1.22 -3.28 0.05; O(l) 3.81 -0.63 0.48"}, "notes_on_the_results": {"doubts": ["Si*, with the layer, moves an atom of the slab by about 1.65 Å, so it doesn't simply lie on the face as that was cut."]}, "run_times": ["a search for a fragment's layers with the learned potential PET-MAD (111 atoms): 2,216 s on 16 vCPUs (AMD EPYC).", "anneals by molecular dynamics, and relaxations with a learned potential, and not DFT (99 atoms): 103 s on one shared H100.", "relaxations with a learned potential, and not DFT, 2 runs (99 to 100 atoms): 1 to 2 s each on one shared H100.", "rev-vdW-DF2 relaxation of a slab in our DFT code, 7 runs (99 to 100 atoms): 76 to 234 s each on 16 vCPUs (AMD EPYC, Intel Xeon).", "rev-vdW-DF2 single point on a slab in our DFT code, with a search for lower electronic states, 5 runs (99 to 100 atoms): 23 to 362 s each on 16 vCPUs (AMD EPYC, Intel Xeon).", "a search for a fragment's poses with the learned potential PET-MAD (91 atoms): 90 s on 16 vCPUs (AMD EPYC).", "a search for a fragment's poses among spectators with the learned potential PET-MAD (100 atoms): 498 s on 16 vCPUs (AMD EPYC).", "r²SCAN+rVV10 single point on a slab in our DFT code, with a search for lower electronic states, 3 runs (99 to 100 atoms): 121 to 418 s each on 16 vCPUs (AMD EPYC, Intel Xeon).", "optB88-vdW single point on a slab in our DFT code, with a search for lower electronic states, 3 runs (99 to 100 atoms): 39 to 67 s each on 16 vCPUs (AMD EPYC).", "RPBE single point on a slab in our DFT code, with a search for lower electronic states, 3 runs (99 to 100 atoms): 38 to 43 s each on 16 vCPUs (AMD EPYC).", "rev-vdW-DF2 force constants of an adsorbate by finite differences in our DFT code (100 atoms): 97 s on 16 vCPUs (AMD EPYC)."]}